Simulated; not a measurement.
{"formula": "Ag2AuZn6", "space_group": "C2/c", "property": "Bader charges", "method": {"name": "r²SCAN, with Bader's analysis of the density", "program": "our DFT code", "known_error": "In our tests on over 100 crystals, our DFT code's and VASP's mean charges of an element differed by 0.01 e in the median, and by about 0.3 e at most, in perchlorates, where our DFT code's match a calculation with all the electrons."}, "notes": ["Sites are numbered by element in the order of the structure's list, and are given only where an element's atoms differ by 0.05 e or more.", "A Bader charge is not an oxidation state: in a salt it's usually smaller, and in an alloy it also counts how the atoms share the space.", "Our own script averages the atoms' charges, and gives any maximum of the density on a bond between two like atoms of a non-metal or metalloid to those atoms.", "Electrons between the atoms, as in an electride, count as an atom's unless the density has a maximum there.", "The values leave out spin–orbit coupling."], "structure": {"cell": {"a": 12.584, "b": 9.282, "c": 4.741, "beta": 97.59}, "sites": [["Ag", "8f", 0.1713, 0.1258, 0.0788], ["Au", "4e", 0, 0.3599, 0.25], ["Zn", "8f", 0.0567, 0.1207, 0.5365], ["Zn", "8f", 0.1078, 0.3801, 0.801], ["Zn", "8f", 0.2188, 0.3738, 0.3726]], "relaxed_in": "r²SCAN", "starting_structure": "a calculated one from the Alexandria database"}, "values": {"mean_charges_e": {"Ag": -0.31, "Au": -0.86, "Zn": 0.25}, "charges_of_unlike_sites_e": {"Zn1": 0.22, "Zn2": 0.31, "Zn3": 0.21}, "mean_basin_volumes_Å3": {"Ag": 17.9, "Au": 20.9, "Zn": 13.4}}, "ground_state": {"method": "r²SCAN", "program": "our DFT code", "energy_above_hull_meV_per_atom": 69, "magnetic_order": "none"}, "run_times": {"this_property": ["Our DFT code, r²SCAN single point with Bader charges (18 atoms, 320 k-points): 51 s on 16 vCPUs (Intel Xeon)."]}}